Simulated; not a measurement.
{"formula": "ScCrAsO6", "space_group": "P4_2nm", "property": "magnetocrystalline anisotropy and orbital moments", "method": {"name": "r²SCAN with spin–orbit coupling, in the projected form, by second variation, without the spins' canting", "program": "dft", "known_error": "Our tests hardly cover such a crystal, and so don't give its error. r²SCAN has no unique form for spins that can tilt. On 60 random magnets with small cells, in the DFT code but with older PAW data and coarser k-meshes, the spin–orbit part in its multicollinear form, which we trust less, differed from the projected form's by a median of 21%, and had the other sign for 6."}, "notes": ["The anisotropy is for 0 K, and includes the dipolar energy. We haven't tested the orbital moments against measurements.", "An element's sites are numbered as they come in the structure.", "The remaining notes are on the crystal's structure and ground state.", "r²SCAN+U can choose the wrong magnetic order, or give one to a crystal that really has none."], "caution": "Some of these results are doubtful; see the notes after them.", "values": {"anisotropy_constant_MJ_per_m3": 0.056, "anisotropy_energy_meV_per_magnetic_atom": 0.032, "easy_axis": "c", "direction_is_clear_of_the_known_error": false, "spin_magnetisation_T": 0.26, "orbital_moments_μB": {"spins along c": {"Cr": -0.028}, "spins along a": {"Cr": -0.031}}}, "structure": {"cell": {"a": 4.52, "c": 8.909}, "sites": [["Sc", "2a", 0, 0, 0], ["Cr", "2a", 0, 0, 0.3289], ["As", "2a", 0, 0, 0.6628], ["O", "4c", 0.1802, 0.1802, 0.5027], ["O", "4c", 0.2007, 0.2007, 0.8146], ["O", "4c", 0.2135, 0.2135, 0.1725]], "relaxed_in": "r²SCAN+U (U = 1 eV on Cr)", "starting_structure": "a calculated one from the Alexandria database"}, "ground_state": {"method": "r²SCAN+U", "program": "dft", "energy_above_hull_meV_per_atom": 135, "magnetic_order": "ferromagnetic"}, "notes_on_the_results": {"notes": ["These values may be far off, even in sign, since it is an insulator whose Cr has 2 of one spin's d orbitals, and none of the other's, over 80% full.", "Spin–orbit coupling is added to the collinear state by second variation. In r²SCAN the spin moments within atomic spheres are Cr 1.73, O2 −0.05 μB. This calculation leaves out the U, so its moments and gap differ from the ground state's. Without spin–orbit coupling, and on a rough k-mesh, the gap is about 0.3 eV.", "The easy axis comes out as c. Spins at right angles to it, along a, cost 0.0319 meV per magnetic atom more, so K = 0.056 MJ/m³, to within about 0.003 from the k-points and their smearing. K is less than semilocal functionals usually miss by in an insulator, so which direction is easier isn't settled.", "In meV per magnetic atom, the energy along a less that along c is made of +0.0298 from spin–orbit coupling in second variation and +0.0021 from the dipolar fields between the atoms (without a sample's shape). Half the change in each element's spin–orbit energy is Sc −0.0002, Cr +0.0320, As −0.0016, O −0.0008. That splits what two elements cause together equally between them, and would add up to the first part if second order were exact.", "Orbital moments are means over a site's atoms, projected on orthogonalised (Löwdin) atomic orbitals, in second variation, and positive where parallel to the atom's spin.", "The anisotropy field 2|K|/M would be 0.55 T and the hardness 1.04, but no field, magnetic hardness or energy product is given as a value, since K's sign isn't settled.", "The dipolar part is summed over the spin density of the run without spin–orbit coupling. It leaves out each atom's field on itself, taking an atom to be all the points that lie nearest to it. With touching spheres as the atoms, it would be +0.0019 meV per magnetic atom, in place of +0.0021.", "In its projected form, r²SCAN sees the spin density only along the direction that is being tested, so a tilt of the spins away from that direction has no exchange field. Symmetry lets the spins cant when they lie along some of these directions. The projected form leaves out the energy of that canting, which can exceed the whole anisotropy, and reverse its sign. Second variation in the multicollinear form, which includes canting but can also give an ion a false anisotropy, above all one of spin ½, would make the whole energy along a less that along c +0.048 meV per magnetic atom, in place of +0.032.", "The finest k-mesh has 576 points, with a smearing of 0.05 eV. The directions are compared by their free energies at that smearing. The PAW data and the cutoff, of 594 eV, are the defaults of the DFT code.", "The remaining notes are on the crystal's structure and ground state.", "In our tests on oxides of tetravalent or pentavalent Cr, so narrow a gap in r²SCAN with a U was typically a quarter of HSE06's. So it may be several times too narrow, though the only one that we could set against measurement was too wide."]}, "run_times": {"this_property": ["r²SCAN single point (18 atoms, 72 k-points, spin-polarised): 53 s on 4 vCPUs (Intel Xeon).", "NumPy and SciPy, dipolar sum over the spin density: 29 s on 4 vCPUs (Intel Xeon).", "r²SCAN single point with force-theorem magnetic anisotropy, continued from the converged state, 2 runs (18 atoms, 72 k-points, 576-point k-mesh for the non-self-consistent bands, spin-polarised): 6.5 to 8.8 min each on 4 vCPUs (Intel Xeon).", "Together these used 67 vCPU-minutes."]}}